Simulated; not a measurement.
{"formula": "Rb3Pb4F12", "space_group": "Im-3", "property": "orbital make-up of the electronic states", "method": {"name": "r²SCAN, with Löwdin's projections of the states", "program": "our DFT code", "known_error": "In our tests on 61 crystals, our DFT code and VASP agreed within 0.05 eV on a centre and 1 point on a share nine times in ten, but another choice of orbitals often changes a share by 10 to 60% of itself, and typically moves a centre by 0.1 eV, or by 0.3 for an early metal's d and 0.7 for a metal's p."}, "notes": ["Our DFT code projects the states on free atoms' orbitals, made orthogonal by Löwdin's method, and our own script averages over energy, so counts and shares are approximate.", "A shell's centre is the mean energy of the middle 80% of its filled states, over all its element's atoms, and its marks are the means around their 10% and 90% points. Its count includes its share of the bonds, so a formally empty shell has one too.", "What a shell has below the lowest energy that is counted, as in the 2s bands of N, O and F, is left out, so its count can be short.", "Energies are from the Fermi level, and states are counted down to −12 eV, or −17 for Rb 4p and Pb 6s. A shell may have gaps between its marks, so its centre is a mean and needn't be a level. Weight in a distant band can pull a mark far out, and the centre too.", "Densities of states are of both spins, and are converged to about 5%, except beside narrow peaks and in dips. Those at the Fermi level are averaged over about 0.1 eV, so beside a steep edge they take in its tail.", "The empty d shell of Rb isn't projected on, though those of Ca, Sr and Ba are. So the other atoms' figures take in part of that weight, and can read up to about a fifth higher than they would beside one of those three.", "The rest of the states lies in shells that aren't named, such as most elements' outer s, or in no orbital, as between the atoms. Most metals' empty p shells aren't projected on, so their neighbours' counts and shares take in part of that weight.", "These states are calculated without spin–orbit coupling, which would split Pb 6p and Rb 4p."], "caution": "The crystal's structure or ground state is in some doubt; see the notes after the results.", "structure": {"cell": {"a": 9.345}, "sites": [["Rb", "6b", 0, 0.5, 0.5], ["Pb", "8c", 0.25, 0.25, 0.25], ["F", "24g", 0, 0.2315, 0.294]], "relaxed_in": "r²SCAN", "starting_structure": "a calculated one from the Alexandria database"}, "values": {"filled_shells": {"Rb 4p": {"electrons_per_atom": 6.0, "centre_eV": -9.39, "lower_mark_eV": -9.5, "upper_mark_eV": -9.3}, "Pb 6s": {"electrons_per_atom": 1.8, "centre_eV": -5.15, "lower_mark_eV": -7.8, "upper_mark_eV": -0.5}, "Pb 6p": {"electrons_per_atom": 0.7, "centre_eV": -4.13, "lower_mark_eV": -5.5, "upper_mark_eV": -2.3}, "F 2p": {"electrons_per_atom": 5.6, "centre_eV": -3.33, "lower_mark_eV": -4.9, "upper_mark_eV": -2.6}}, "states_at_the_fermi_level_per_eV_per_atom": 0.16, "mean_states_per_eV_per_atom_in_ranges_from_the_fermi_level": {"−1.5 to 0 eV": 0.19, "−0.3 to 0 eV": 0.18, "0 to 0.3 eV": 0.11, "0 to 1.5 eV": 0.036}, "shares_at_the_fermi_level_percent": {"F 2p": 55, "Pb 6s": 40, "Pb 6p": 3, "the rest": 2}, "states_at_the_fermi_level_per_eV_per_atom_of_its_element": {"Pb 6s": 0.31, "Pb 6p": 0.026, "F 2p": 0.14}}, "ground_state": {"method": "r²SCAN", "program": "our DFT code", "energy_above_hull_meV_per_atom": 61, "magnetic_order": "none"}, "notes_on_the_results": {"notes": ["Within 1.5 eV of the Fermi level the density of states, per eV and atom and averaged over about 0.1 eV, is highest (0.24) at −0.90 eV. It stays above half of that from −1.33 to +0.13 eV. Within 1.5 eV of the Fermi level it is lowest (0.000) at the upper end of that range.", "The remaining notes are on the crystal's structure and ground state.", "In our runs, under 1% of the halogen-rich crystals that began from a measured structure were metals without moments. So the real crystal may distort, split its valences or take moments, and have a gap, though HSE06 seldom opened one in such a metal's own structure."]}, "run_times": {"this_property": ["Our DFT code, r²SCAN single point with density of states (19 atoms, 6×6×6 k-mesh, 10×10×10 k-mesh for the density of states): 22 s on 16 vCPUs (AMD EPYC)."]}}